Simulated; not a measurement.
{"formula": "MnSn2SbO8", "space_group": "Cmmm", "property": "magnetic ordering temperature, exchange couplings and magnons", "method": {"name": "r²SCAN+U (U = 1.7 eV on Mn) fit to collinear orders' energies, with a classical Monte Carlo", "program": "The DFT code and UppASD 6.0.2", "known_error": "On oxides and fluorides with a U it was mostly too low, and came within a quarter of the measured ordering temperature for 7 of 9 in our first test but only 1 of 11 in a second, where it gave 0.1 to 2 times the measured one, and it was far too high for a ferromagnetic iodide."}, "notes": ["These values belong to the calculated collinear order, which may well not be the real one, and another order would have others.", "The couplings are from the energies of collinear orders, with the relaxed crystal held. 10 runs were made, in cells of up to 24 atoms. The k-meshes have 32 to 36 points.", "They are fitted to E = −Σ J e·e over pairs of unit vectors, so a positive J favours parallel spins. There are 5 couplings, out to 9.1 Å, which take in those of longer bonds. The fit has no separate term for one bond within that reach, at 6.63 Å, so its coupling is either missing or taken in by others. They have as many terms as there are energies, so nothing tests the fit.", "The model leaves out anisotropy, which can hold a collinear order against a small gain.", "The Curie–Weiss temperature is much rougher than an ordering temperature, and can have the wrong sign where couplings compete.", "A coupling's neighbours are the number of such pairs that an atom of its first site has, on average.", "With the same couplings, quantum spins S would have mean-field and Curie–Weiss temperatures (S + 1)/S times as large as these classical ones.", "With a U the couplings and magnons may still be too strong. Classical spins order too low, which can hide that in the temperature.", "The values leave out spin–orbit coupling.", "The remaining notes are on the crystal's structure and ground state.", "In our tests on oxides, the gap in r²SCAN with a U missed measured ones by 0.5 eV on average, and was about as often too wide as too narrow.", "r²SCAN+U can choose the wrong magnetic order, or give one to a crystal that really has none."], "caution": "Some of these results are doubtful; see the notes after them.", "values": {"neel_temperature_K": 12, "mean_field_temperature_K": 26, "curie_weiss_temperature_K": -29, "model_keeps_the_order": false, "magnon_bandwidth_meV": null, "mean_spins_with_what_they_induce_μB": {"Mn": 4.0}, "chief_couplings": [{"pair": "Mn–Mn", "distance_Å": 4.65, "neighbours": 4, "spins": "half opposed", "J_meV": -0.25}, {"pair": "Mn–Mn", "distance_Å": 6.39, "neighbours": 2, "spins": "opposed", "J_meV": -1.71}, {"pair": "Mn–Mn", "distance_Å": 6.52, "neighbours": 2, "spins": "opposed", "J_meV": -1.57}, {"pair": "Mn–Mn", "distance_Å": 7.9, "neighbours": 8, "spins": "half opposed", "J_meV": -0.01}, {"pair": "Mn–Mn", "distance_Å": 9.13, "neighbours": 4, "spins": "parallel", "J_meV": 0.03}]}, "structure": {"cell": {"a": 6.518, "b": 6.628, "c": 6.387}, "sites": [["Mn", "2a", 0, 0, 0], ["Sn", "4l", 0, 0.5, 0.2464], ["Sb", "2d", 0, 0, 0.5], ["O", "4g", 0.2959, 0, 0], ["O", "4h", 0.3023, 0, 0.5], ["O", "8n", 0, 0.1915, 0.2607]], "relaxed_in": "r²SCAN+U (U = 1.7 eV on Mn)", "starting_structure": "a calculated one from the Alexandria database"}, "ground_state": {"method": "r²SCAN+U", "program": "dft", "energy_above_hull_meV_per_atom": 18, "magnetic_order": "antiferromagnetic"}, "notes_on_the_results": {"notes": ["All of one atom's couplings add up to: Mn +6.69 meV. In such a sum each counts as positive where it favours this order. In the model, parallel spins lie 7.1 meV per spin above this order, with the structure held.", "Cooled in UppASD, the model ends in a spiral or canted state, 0.02 meV per spin below this order. That gain is 0.5% of the cooled state's energy. In that state the Mn–Mn pairs at 4.65 Å that are parallel in this order have a mean cosine of +0.17, and the Mn–Mn pairs at 4.65 Å that are opposed in this order have a mean cosine of −0.31.", "In a classical Monte Carlo (UppASD) the cooled state orders at 12 K, against 26 K in mean field. That state isn't the collinear order that was calculated, but is nearly level with it and has no net moment either, so its temperatures are taken for the crystal's. In one direction its order has next to no stiffness, since its layers or chains are hardly coupled or since couplings cancel, and a lone layer or chain of such spins never quite orders. So the Monte Carlo's figure is only an estimate: the temperature at which the order spreads across the finite sample that was simulated, or across one of its layers. Whether and where the real crystal orders would depend on its anisotropy and on quantum fluctuations, which are left out."]}, "run_times": {"this_property": ["r²SCAN+U single point, 10 runs (24 atoms, spin-polarised): from 17 s to 30 s (both of those: 32 k-points) on 4 vCPUs (AMD EPYC), summing to 3.9 min.", "UppASD, classical Heisenberg Monte Carlo temperature scan with the model's ground state and spin waves (2 spins and 20 couplings per cell, supercells of some thousands of spins): 3.3 min on 16 vCPUs (AMD EPYC).", "Together these used 69 vCPU-minutes."]}}